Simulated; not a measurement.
{"series": "Crystals in Cmcm with 4 In, 2 La and 2 X in the primitive cell: Hall coefficients", "what_changes": "the element X, and at times its site or the structure's type", "about": "These values are gathered from the members' own records, and the series may have further members that aren't given here. A pair of members is compared in the methods that have both. The methods disagree on it if two put it in opposite orders, each by more than any stated margin, and it's otherwise too close to tell if one is within that margin. Signs are counted likewise. A percentage is null where the mean size is within the margin. Agreement between methods doesn't show that they're right.", "quantities": [{"quantity": "the mean weak-field Hall coefficient at 295 K, for equal mean free paths, in 1e-10 m³/C", "methods_and_checks": ["Plane-wave PAW DFT, on perfect crystals at zero pressure, some of which may really be disordered, or stable only at another pressure or temperature. The main method is r²SCAN. Every method takes the main one's 0 K lattice. The transport is semiclassical, and the scattering isn't calculated: all states are assumed to have equal paths. The mean is a third of the Hall tensor's trace, and is negative for electrons. Our Hall coefficients missed their lab check, which was fixed beforehand for equal paths. In 15 nonmagnetic compounds at room temperature, two of them silicides and none an aluminide, the main method's differed from the measured ones by a median 59%, with one sign wrong, and 5 of 14 elements' signs were wrong too. For equal times the compounds' differed by 57%, with no sign wrong. With the phonons' own scattering they differed by 39%, with no sign wrong, in the 14 that gave a value. Most of the measurements are of films or were read off figures, and three doubtful ones were left out. Other studies of three of our worst misses, which we looked for only afterwards, differ from those used by up to tenfold and lie nearer to ours, so these figures may overstate our errors up to twofold."], "members": [{"member": "LaRhIn2 (Cmcm)", "note": "In r²SCAN its bands' parts of the mean Hall coefficient for equal paths nearly cancel, so unequal scattering could change even its sign.", "r²SCAN": 1.29, "PBEsol": 1.62, "LAK": 1.36, "HSE06": 1.47, "r²SCAN with spin–orbit coupling": 1.13}, {"member": "LaPdIn2 (Cmcm)", "note": "In HSE06 the program warned of a possible lower state, with a gap or unpaired spins, though true metals can get that warning too. None was searched for. For a field along at least one axis, the Hall coefficient's sign depends on the scattering.", "r²SCAN": 1.58, "PBEsol": 1.22, "LAK": 1.78, "HSE06": 1.9, "r²SCAN with spin–orbit coupling": 1.68}, {"member": "LaIrIn2 (Cmcm)", "note": "The mean Hall coefficient's sign depends on the scattering: r²SCAN's for equal paths is the opposite of that for equal times, and so may be wrong.", "r²SCAN": -2.25, "PBEsol": -2.13, "LAK": -2.3, "HSE06": -2.05, "r²SCAN with spin–orbit coupling": -2.75}], "agreement": {"margin": 0.05, "all methods": {"on_each_member's_sign": {"agree": 3, "disagree": 0}, "on_each_pair's_order": {"agree": 2, "disagree": 1}}, "PBEsol against r²SCAN": {"on_each_member's_sign": {"agree": 3, "disagree": 0}, "on_each_pair's_order": {"agree": 2, "disagree": 1}, "mean_difference": 0.03, "mean_absolute_difference_as_percent_of_the_mean_size": 15.8, "mean_absolute_difference_in_changes_between_members_as_percent_of_their_mean_size": 18.0}, "LAK against r²SCAN": {"on_each_member's_sign": {"agree": 3, "disagree": 0}, "on_each_pair's_order": {"agree": 3, "disagree": 0}, "mean_difference": 0.0733, "mean_absolute_difference_as_percent_of_the_mean_size": 6.2, "mean_absolute_difference_in_changes_between_members_as_percent_of_their_mean_size": 6.5}, "HSE06 against r²SCAN": {"on_each_member's_sign": {"agree": 3, "disagree": 0}, "on_each_pair's_order": {"agree": 3, "disagree": 0}, "mean_difference": 0.233, "mean_absolute_difference_as_percent_of_the_mean_size": 13.7, "mean_absolute_difference_in_changes_between_members_as_percent_of_their_mean_size": 3.7}, "r²SCAN with spin–orbit coupling against r²SCAN": {"on_each_member's_sign": {"agree": 3, "disagree": 0}, "on_each_pair's_order": {"agree": 3, "disagree": 0}, "mean_difference": -0.187, "mean_absolute_difference_as_percent_of_the_mean_size": 14.8, "mean_absolute_difference_in_changes_between_members_as_percent_of_their_mean_size": 15.7}}}, {"quantity": "the mean weak-field Hall coefficient at 295 K, for equal relaxation times, in 1e-10 m³/C", "methods_and_checks": ["Plane-wave PAW DFT, on perfect crystals at zero pressure, some of which may really be disordered, or stable only at another pressure or temperature. The main method is r²SCAN. Every method takes the main one's 0 K lattice. The transport is semiclassical, and the scattering isn't calculated: all states are assumed to have equal times. The mean is a third of the Hall tensor's trace, and is negative for electrons. Our Hall coefficients missed their lab check, which was fixed beforehand for equal paths. In 15 nonmagnetic compounds at room temperature, two of them silicides and none an aluminide, the main method's differed from the measured ones by a median 59%, with one sign wrong, and 5 of 14 elements' signs were wrong too. For equal times the compounds' differed by 57%, with no sign wrong. With the phonons' own scattering they differed by 39%, with no sign wrong, in the 14 that gave a value. Most of the measurements are of films or were read off figures, and three doubtful ones were left out. Other studies of three of our worst misses, which we looked for only afterwards, differ from those used by up to tenfold and lie nearer to ours, so these figures may overstate our errors up to twofold."], "members": [{"member": "LaRhIn2 (Cmcm)", "note": "In r²SCAN its bands' parts of the mean Hall coefficient for equal paths nearly cancel, so unequal scattering could change even its sign.", "r²SCAN": 2.78, "PBEsol": 2.91, "LAK": 2.62, "HSE06": 2.68, "r²SCAN with spin–orbit coupling": 2.52}, {"member": "LaPdIn2 (Cmcm)", "note": "In HSE06 the program warned of a possible lower state, with a gap or unpaired spins, though true metals can get that warning too. None was searched for. For a field along at least one axis, the Hall coefficient's sign depends on the scattering.", "r²SCAN": 0.978, "PBEsol": 0.715, "LAK": 0.996, "HSE06": 0.782, "r²SCAN with spin–orbit coupling": 0.871}, {"member": "LaIrIn2 (Cmcm)", "note": "The mean Hall coefficient's sign depends on the scattering: r²SCAN's for equal paths is the opposite of that for equal times, and so may be wrong.", "r²SCAN": 0.291, "PBEsol": 0.18, "LAK": 0.48, "HSE06": 0.744, "r²SCAN with spin–orbit coupling": -1.0}], "agreement": {"margin": 0.05, "all methods": {"on_each_member's_sign": {"agree": 2, "disagree": 1}, "on_each_pair's_order": {"agree": 2, "disagree": 0, "too_close_to_tell": 1}}, "PBEsol against r²SCAN": {"on_each_member's_sign": {"agree": 3, "disagree": 0}, "on_each_pair's_order": {"agree": 3, "disagree": 0}, "mean_difference": -0.0813, "mean_absolute_difference_as_percent_of_the_mean_size": 12.4, "mean_absolute_difference_in_changes_between_members_as_percent_of_their_mean_size": 15.8}, "LAK against r²SCAN": {"on_each_member's_sign": {"agree": 3, "disagree": 0}, "on_each_pair's_order": {"agree": 3, "disagree": 0}, "mean_difference": 0.0157, "mean_absolute_difference_as_percent_of_the_mean_size": 9.1, "mean_absolute_difference_in_changes_between_members_as_percent_of_their_mean_size": 14.0}, "HSE06 against r²SCAN": {"on_each_member's_sign": {"agree": 3, "disagree": 0}, "on_each_pair's_order": {"agree": 2, "disagree": 0, "too_close_to_tell": 1}, "mean_difference": 0.0523, "mean_absolute_difference_as_percent_of_the_mean_size": 18.5, "mean_absolute_difference_in_changes_between_members_as_percent_of_their_mean_size": 26.1}, "r²SCAN with spin–orbit coupling against r²SCAN": {"on_each_member's_sign": {"agree": 2, "disagree": 1}, "on_each_pair's_order": {"agree": 3, "disagree": 0}, "mean_difference": -0.553, "mean_absolute_difference_as_percent_of_the_mean_size": 40.9, "mean_absolute_difference_in_changes_between_members_as_percent_of_their_mean_size": 47.6}}}, {"quantity": "the transverse magnetoresistance at 295 K, in 10 T and for a path of 10 nm, in %", "methods_and_checks": ["Plane-wave PAW DFT, on perfect crystals at zero pressure, some of which may really be disordered, or stable only at another pressure or temperature. The main method is r²SCAN. Every method takes the main one's 0 K lattice. The transport is semiclassical, and the scattering isn't calculated: all states are assumed to have equal paths. It's a mean over three axes at right angles, and has no lab check."], "members": [{"member": "LaRhIn2 (Cmcm)", "r²SCAN": 1.7, "PBEsol": 1.9, "LAK": 1.8, "HSE06": 1.8, "r²SCAN with spin–orbit coupling": 2.1}, {"member": "LaPdIn2 (Cmcm)", "note": "In HSE06 the program warned of a possible lower state, with a gap or unpaired spins, though true metals can get that warning too. None was searched for.", "r²SCAN": 1.7, "PBEsol": 1.8, "LAK": 1.6, "HSE06": 1.7, "r²SCAN with spin–orbit coupling": 1.8}, {"member": "LaIrIn2 (Cmcm)", "r²SCAN": 1.5, "PBEsol": 1.6, "LAK": 1.5, "HSE06": 1.7, "r²SCAN with spin–orbit coupling": 1.7}], "agreement": {"margin": 0.01, "all methods": {"on_each_member's_sign": {"agree": 3, "disagree": 0}, "on_each_pair's_order": {"agree": 1, "disagree": 0, "too_close_to_tell": 2}}, "PBEsol against r²SCAN": {"on_each_member's_sign": {"agree": 3, "disagree": 0}, "on_each_pair's_order": {"agree": 2, "disagree": 0, "too_close_to_tell": 1}, "mean_difference": 0.133, "mean_absolute_difference_as_percent_of_the_mean_size": 8.2, "mean_absolute_difference_in_changes_between_members_as_percent_of_their_mean_size": 50.0}, "LAK against r²SCAN": {"on_each_member's_sign": {"agree": 3, "disagree": 0}, "on_each_pair's_order": {"agree": 2, "disagree": 0, "too_close_to_tell": 1}, "mean_difference": 0.0, "mean_absolute_difference_as_percent_of_the_mean_size": 4.1, "mean_absolute_difference_in_changes_between_members_as_percent_of_their_mean_size": 100.0}, "HSE06 against r²SCAN": {"on_each_member's_sign": {"agree": 3, "disagree": 0}, "on_each_pair's_order": {"agree": 1, "disagree": 0, "too_close_to_tell": 2}, "mean_difference": 0.1, "mean_absolute_difference_as_percent_of_the_mean_size": 6.1, "mean_absolute_difference_in_changes_between_members_as_percent_of_their_mean_size": 100.0}, "r²SCAN with spin–orbit coupling against r²SCAN": {"on_each_member's_sign": {"agree": 3, "disagree": 0}, "on_each_pair's_order": {"agree": 2, "disagree": 0, "too_close_to_tell": 1}, "mean_difference": 0.233, "mean_absolute_difference_as_percent_of_the_mean_size": 14.3, "mean_absolute_difference_in_changes_between_members_as_percent_of_their_mean_size": 150.0}}}]}